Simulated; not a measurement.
{"what": "The passage of one O atom through monolayer h-BN with a four-atom hole (one N and its three neighbours) whose 6 rim atoms each carry one H.", "series": ["Non-metal atoms through monolayer h-BN with a four-atom hole (one N and its three neighbours) whose 6 rim atoms each carry one H (the atom changes)", "O atoms through openings in monolayer h-BN (the opening changes)"], "method": "Plane-wave PAW DFT in VASP 6.6.1, with Gaussian smearing of 0.01 eV, and a correction of the energy for the cell's dipole. Structures, and every value that names no other method, are from r²SCAN+rVV10 on Γ alone, at its own lattice constant. Structures, paths and vibrations are on quicker settings (450 eV, coarser grids and softer datasets), and the values under energies are single points at 500 eV. At each minimum and top the next lower total moment was tried too. So was the next higher, if the free guest and the empty sheet have that much, if moments were opposed, or if the gap for turning a spin was under 1.2 eV. Where a low-lying state had two or more unpaired electrons on separate atoms, one start with those opposed was tried as well. The values of HSE06+D3(BJ), rev-vdW-DF2, RPBE+D3(0) are single points at those structures, from r²SCAN+rVV10's lowest spin state and any of another total within 0.4 eV, and not their own minima or saddles. D3 is added by the library dftd3, with no three-body term. The periodic cell is neutral, with one guest, and the sheet free-standing, with no substrate or field. Spin is collinear, with no spin–orbit coupling. Energies are static, with no zero-point or thermal terms, except where they say so.", "search": "The learned potential PET-MAD-S 1.6 proposed the structures: it dropped the atom on up to ten spots of each face (or of one, where they're alike) and put it at 16 random places in the sheet, all within 3.1 Å of the defect's middle, and relaxed 3 ways through, of which 3 had their minima relaxed in DFT. The minima and tops given here were then relaxed in r²SCAN+rVV10, with every atom free and the cell fixed, by our own optimiser. A hop's images were roughly relaxed across it, each with a spring to its proposed place, and its saddle was then converged with no spring. A saddle's order was tested only in the guest's own vibrations. The atom was also dropped into the widest channel in r²SCAN+rVV10 itself, and straight over the potential's best landing if that lay within the sheet and no other drop had reached it. The potential disfavours an unbonded atom, so DFT also followed the way straight through the widest channel. The potential's ways were then considered only if that had a barrier of over 0.3 eV, and without their hops to or from minima over its top. The path is the lowest over all those hops, which may be joined through copies by symmetry. Hops that looked far lower than the highest weren't climbed. No path was tried on which the atom stays behind in place of one of the sheet's, or carries one away, so a lower route may exist.", "lab_check": "This kind missed its only measured barrier: r²SCAN+rVV10 gives 4.2 eV for H through flat graphene, four times the 1.0 eV that one lab infers for it (Sun et al., arXiv:1912.09220), perhaps of another process. H's binding to graphene is within 3% of a value inferred from its lifetime on graphite, and Si's bond in graphene's vacancy within 4% of its imaged length. Six of seven observed sites or moments are right. The exception is H on h-BN, which is seen on B in a thin film, and here rests unbonded. Nothing is checked for the chalcogenides, or for a barrier at a defect.", "known_errors": "The search can miss a lower path or minimum. Two random cases that were searched again, harder and from another seed, gave the same within 1 meV, which is too few to say how often. The cell's size is still untested for atoms. The other functionals are at the main one's lattice constant, so part of their spread is strain. In graphene and h-BN, RPBE gains about 0.8 eV for each Å by which the sheet's bonds lengthen in all, which can be most of a low barrier, and rev-vdW-DF2 a third of that. ", "definitions": "A minimum counts if the guest has pulled none of the sheet's atoms from its place and lies within 3.9 Å of the defect's axis, or else only where no other was found. A landing is the lowest such one that an atom dropped from that side relaxed into, which can lie within the sheet, or any lower one on the paths at over 0.5 Å from the middle on that side, if the way from there has the same top. A barrier is the path's top over that landing, so it leaves out the energy to get away again afterwards. The binding energy is the free atom's and the empty sheet's, less that of the deepest minimum that counts, which needn't lie on the path. A height is over the sheet's middle plane, as that lies about the atom. ", "empty_sheet": {"cell": "B33N35H6", "lattice_constant_A": 2.498, "faces_are_alike": true, "widest_straight_channel_radius_to_the_nuclei_A": 1.78, "buckling_A": 1.87, "cell_moment_muB": 0, "gap_between_the_cells_levels_at_Γ_eV": {"r²SCAN+rVV10": 4.97, "HSE06+D3(BJ)": 5.49}, "about": "It was relaxed from the lowest form that an earlier search, in our DFT code, had found from starts near the plain cut. One whose atoms have hopped to other sites could be lower.", "largest_move_as_the_opening_relaxed_A": 1.53}, "free_atom_moment_muB": {"r²SCAN+rVV10": 2.0, "HSE06+D3(BJ)": 2.0, "rev-vdW-DF2": 2.0, "RPBE+D3(0)": 2.0}, "outcome": "There is no barrier to give, as no path gave a reliable top.", "energies": {"binding_energy_eV": {"r²SCAN+rVV10": 1.91, "HSE06+D3(BJ)": 1.8, "rev-vdW-DF2": 2.25, "RPBE+D3(0)": 1.87}, "deepest_minimum_over_half_a_molecule_of_O₂_eV": {"r²SCAN+rVV10": 0.89, "HSE06+D3(BJ)": 0.88, "rev-vdW-DF2": 0.81, "RPBE+D3(0)": 1.02}, "deepest_minimum_over_an_adatom_on_the_perfect_sheet_eV": {"r²SCAN+rVV10": -0.37, "HSE06+D3(BJ)": -0.4, "rev-vdW-DF2": -0.31, "RPBE+D3(0)": -0.26}}, "agreement": {"binding_energy": "The 4 functionals span 0.45 eV (24% of r²SCAN+rVV10's value), and agree on the sign."}, "landing_from_above": {"height_A": 1.2, "nearest_neighbours_A": {"B": [1.49], "N": [1.5]}, "moment_in_the_guest's_paw_sphere_muB": 0.0, "guest_bader_charge_e": -0.86, "largest_move_of_a_sheet_atom_A": 0.6, "cell_moment_muB": 0, "gap_between_the_cells_levels_at_Γ_eV": {"r²SCAN+rVV10": 4.39, "HSE06+D3(BJ)": 5.35}}, "held_in_the_widest_channel": {"about": "In r²SCAN+rVV10 on the quicker settings, with the atom held at the height at which that is narrowest, and all else roughly relaxed on a spring. It needn't be a minimum or a saddle.", "over_the_free_atom_eV": -0.39}, "lower_minimum_with_an_atom_of_the_sheet_out_of_its_place": {"under_the_deepest_that_counts_on_the_quicker_settings_eV": 0.63, "height_A": -1.19, "from_the_axis_A": 1.54, "nearest_neighbours_A": {"H": [0.98], "N": [1.43]}, "sheet_bonds_opened": ["H–N from 1.01 to 1.78 Å", "H–N from 1.01 to 2.50 Å"], "sheet_bonds_made": ["H–N from 2.32 to 1.01 Å"]}, "structures": {"about": "Cartesian positions in Å, from r²SCAN+rVV10, of the guest and then of 24 of the sheet's atoms about its way.", "cell": [[14.99, 0.0, 0.0], [-7.495, 12.982, 0.0], [0.0, 0.0, 14.0]], "empty": ["B -2.49 2.89 -0.25", "N -1.26 2.26 -0.65", "N 1.31 -2.20 0.04", "N 2.56 -0.04 -0.02", "B 0.00 2.96 -0.66", "N 1.26 2.32 -0.93", "B -1.24 5.06 -0.17", "N 0.00 4.36 -0.33", "B 2.53 -1.46 0.01", "B 3.76 0.72 -0.21", "B 2.51 2.92 -0.55", "N 3.74 2.17 -0.38", "B 1.26 5.07 -0.26", "N 2.51 4.35 -0.31", "B -3.75 0.71 0.25", "N -2.59 -0.04 0.66", "B -2.56 -1.48 0.67", "N -1.39 -2.25 0.94", "H -0.58 -1.80 1.33", "H -1.76 0.47 0.91", "H -1.29 1.28 -0.89", "H 1.27 1.39 -1.31", "H 1.70 0.47 0.15", "H 0.45 -1.71 -0.14"], "landing_from_above": ["O 1.38 2.25 0.83", "B -2.53 2.90 -0.35", "N -1.30 2.26 -0.75", "N 1.33 -2.19 0.10", "N 2.59 -0.05 0.23", "B -0.08 2.96 -0.68", "N 1.21 2.22 -0.67", "B -1.26 5.07 -0.34", "N -0.01 4.36 -0.46", "B 2.55 -1.47 0.10", "B 3.79 0.72 0.07", "B 2.49 2.88 0.05", "N 3.76 2.16 0.03", "B 1.26 5.06 -0.25", "N 2.50 4.34 -0.08", "B -3.75 0.72 0.20", "N -2.59 -0.03 0.61", "B -2.57 -1.47 0.61", "N -1.40 -2.25 0.91", "H -0.61 -1.80 1.35", "H -1.77 0.47 0.91", "H -1.30 1.26 -0.90", "H 1.28 1.24 -0.96", "H 1.81 0.43 0.67", "H 0.47 -1.67 -0.02"]}, "run_times": ["r²SCAN+rVV10 relaxations of the perfect sheet's unit in VASP, at eight lattice constants (2 atoms): 412 s on 8 vCPUs (AMD EPYC).", "r²SCAN+rVV10 relaxation in VASP, with any trials of other spin states, 15 runs (74 to 75 atoms): 280 to 11,911 s each on 16 vCPUs (AMD EPYC, Intel Xeon).", "a search for resting places and paths, by the learned potential PET-MAD-S 1.6 (75 atoms): 2,323 s on 8 vCPUs (AMD EPYC).", "r²SCAN+rVV10 relaxation of one image across its path, in VASP, 175 runs (75 atoms): 419 to 14,229 s each on 16 vCPUs (AMD EPYC, Intel Xeon).", "r²SCAN+rVV10 search for the lowest crossing of two spin states, in VASP, 8 runs (75 atoms): 3,274 to 17,395 s each on 16 vCPUs (AMD EPYC, Intel Xeon).", "r²SCAN+rVV10 search for a saddle in VASP, which didn't settle, 17 runs (75 atoms): 1,404 to 22,579 s each on 16 vCPUs (AMD EPYC, Intel Xeon).", "r²SCAN+rVV10 search for a saddle in VASP, with the guest's vibrations and any trials of other spin states there, 5 runs (75 atoms): 1,438 to 22,294 s each on 16 vCPUs (AMD EPYC).", "single points in VASP, with any trials of other spin states, by r²SCAN+rVV10, rev-vdW-DF2, RPBE+D3(0), 3 runs (74 to 75 atoms): 448 to 4,061 s each on 16 vCPUs (AMD EPYC, Intel Xeon).", "single points in VASP, with any trials of other spin states, by r²SCAN+rVV10, HSE06+D3(BJ), 3 runs (74 to 75 atoms): 251 to 1,781 s each on 32 vCPUs (AMD EPYC, Intel Xeon).", "single points in VASP, with any trials of other spin states, by r²SCAN+rVV10 (74 atoms): 164 s on 16 vCPUs (AMD EPYC).", "the guest's vibrations by finite differences, in r²SCAN+rVV10, in VASP (75 atoms): 668 s on 16 vCPUs (Intel Xeon).", "single points in VASP, with any trials of other spin states, by r²SCAN+rVV10, rev-vdW-DF2, RPBE+D3(0), 2 runs (1 to 2 atoms): 364 to 375 s each on 8 vCPUs (AMD EPYC, Intel Xeon).", "single points in VASP, with any trials of other spin states, by r²SCAN+rVV10, HSE06+D3(BJ), 2 runs (1 to 2 atoms): 312 to 446 s each on 8 vCPUs (AMD EPYC).", "single points in VASP, with any trials of other spin states, by r²SCAN+rVV10 (1 atoms): 135 s on 8 vCPUs (AMD EPYC).", "r²SCAN+rVV10 relaxation in VASP, with any trials of other spin states (2 atoms): 500 s on 8 vCPUs (AMD EPYC)."]}